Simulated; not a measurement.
{"formula": "K2MoBr4F2", "space_group": "Fmmm", "property": "orbital make-up of the electronic states", "method": {"name": "r²SCAN+U+rVV10 (U = 2.7 eV on Mo), with Löwdin's projections of the states", "program": "our DFT code", "known_error": "In our tests on eleven compounds of Cr to Ni, VASP's U, which acts on other orbitals than our DFT code's, gave the d states 1 to 9 points more of the valence edge, in one made the lowest empty state another band's, and moved the d states' centre up by up to 0.4 eV and the anion's p down by up to 0.6 in the five where those were compared, while another choice of orbitals often changes a share by 10 to 60% of itself."}, "notes": ["Our DFT code projects the states on free atoms' orbitals, made orthogonal by Löwdin's method, and our own script averages over energy, so counts and shares are approximate.", "A shell's centre is the mean energy of the middle 80% of its filled states, over all its element's atoms, and its marks are the means around their 10% and 90% points. Its count includes its share of the bonds, so a formally empty shell has one too.", "What a shell has below the lowest energy that is counted, as in the 2s bands of N, O and F, is left out, so its count can be short.", "Energies are from the valence-band top, and states are counted down to −12 eV, or −17 for K 3p. A shell may have gaps between its marks, so its centre is a mean and needn't be a level. Weight in a distant band can pull a mark far out, and the centre too.", "The U lowers the filled states of the shell that it acts on and raises the empty ones, so these figures depend on its size.", "The shares of the highest filled and the lowest empty state are means over any states that are degenerate with them. Those within 0.3 eV can differ, since a flatter band nearby can outweigh that state.", "The rest of the states lies in shells that aren't named, such as most elements' outer s, or in no orbital, as between the atoms. Most metals' empty p shells aren't projected on, so their neighbours' counts and shares take in part of that weight.", "These states are calculated without spin–orbit coupling, which would split Br 4p.", "The remaining notes are on the crystal's structure and ground state.", "r²SCAN+U+rVV10 can choose the wrong magnetic order, or give one to a crystal that really has none."], "caution": "The crystal's structure or ground state is in some doubt; see the notes after the results.", "values": {"filled_shells": {"K 3p": {"electrons_per_atom": 6.0, "centre_eV": -12.38, "lower_mark_eV": -12.4, "upper_mark_eV": -12.3}, "Mo 4d": {"electrons_per_atom": 3.9, "centre_eV": -3.35, "lower_mark_eV": -5.5, "upper_mark_eV": -0.3}, "Br 4p": {"electrons_per_atom": 5.5, "centre_eV": -1.8, "lower_mark_eV": -3.5, "upper_mark_eV": -0.8}, "F 2p": {"electrons_per_atom": 5.5, "centre_eV": -4.06, "lower_mark_eV": -5.6, "upper_mark_eV": -2.3}}, "shares_within_0.3_eV_of_the_valence_band_top_percent": {"Mo 4d": 47, "Br 4p": 27, "F 2p": 23, "the rest": 3}, "shares_within_0.3_eV_of_the_conduction_band_bottom_percent": {"Mo 4d": 73, "F 2p": 16, "Br 4p": 8, "the rest": 3}, "shares_of_the_highest_filled_state_percent": {"Mo 4d": 44, "Br 4p": 34, "F 2p": 21, "the rest": 2}, "shares_of_the_lowest_empty_state_percent": {"Mo 4d": 75, "F 2p": 16, "Br 4p": 5, "the rest": 4}}, "structure": {"cell": {"a": 8.658, "b": 10.259, "c": 10.691}, "sites": [["K", "8f", 0.25, 0.25, 0.25], ["Mo", "4a", 0, 0, 0], ["Br", "8h", 0, 0.2499, 0], ["Br", "8i", 0, 0, 0.243], ["F", "8g", 0.2207, 0, 0]], "relaxed_in": "r²SCAN+U+rVV10 (U = 2.7 eV on Mo)", "starting_structure": "a calculated one, made by putting other elements into a structure from the Materials Project or the Crystallography Open Database and relaxing it with the learned potential PET-OMat"}, "ground_state": {"method": "r²SCAN+U+rVV10", "program": "our DFT code", "energy_above_hull_meV_per_atom": 27, "magnetic_order": "antiferromagnetic"}, "notes_on_the_results": {"notes": ["The highest energy at which K 3p holds most of the states is −12.22 eV, and the next band begins 6.45 eV above that.", "The remaining notes are on the crystal's structure and ground state.", "The electrons with a U may settle in several states, and this is the lowest that a search found in this cell.", "The gap in r²SCAN+U+rVV10 may be too narrow, but a U on Mo or W can also open a gap in a crystal that is really a metal."]}, "run_times": {"this_property": ["Our DFT code, r²SCAN+U+rVV10 single point with density of states (18 atoms, 48 k-points, 486-point k-mesh for the density of states, spin-polarised): 72 s on 16 vCPUs (Intel Xeon)."]}}